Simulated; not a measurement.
{"what": "Modifying a surface, as before an etch: O replaced by 2 F, on bare rutile TiO₂(110)", "coverage": "3 exchanges in the cell, which is 2.6 per nm², or 1/2 for each (1×1) cell of the unreconstructed face", "series": "The coverage changes, through 1, 2, 3, 4, 6 and 9 in the cell.", "method": "Plane-wave PAW DFT in our DFT code, with a smooth cutoff centred on 570 eV, a Γ-centred 2×2 mesh, a dipole correction, and Gaussian smearing of 0.02 eV, extrapolated to zero. Slabs and gases were relaxed in r²SCAN+rVV10. RPBE, rev-vdW-DF2 and HSE06 are single points on the r²SCAN+rVV10 structures and lattice, and of those only rev-vdW-DF2 has dispersion. The cell keeps the untreated lattice, so a modified layer can be strained. Energies have no zero-point, thermal or spin–orbit terms, and none is a barrier. Each slab's energy had a search for lower electronic states, spin-polarised ones included (a lighter one in HSE06). Each gas is the lowest of a few shapes, in each functional's own lowest spin, which needn't be the measured ground state.", "starting_surface": "Ti₃₆H₁₂O₇₈, over 114.8 Å². The slab was cut from the bulk crystal, with 3 trilayers, of which the lowest is held. Its back has split water, which stands in for the crystal below. Binding on this face swings with the number of layers. On the bare slab, split water is bound about 0.1 eV (8%) more strongly than the mean for six and seven layers, and NH₃ within 2% of it. The slab's highest filled level lies in its lower half, about 0.3 eV inside the upper half's gap.", "search": "Basin hopping with short anneals, on the learned potentials PET-MAD-XS and PET-MAD-S (1.6), which have no spin, tried 8,679 structures, with the added atoms on the surface, in its bonds and beneath it. From the lowest, 400 more were tried on another learned potential. The lowest structures at a lower coverage (repeated at other sites) and with other added elements were also tried here, first on a learned potential. The surface's own atoms could move, but none was added or lost beyond the exchange, which fixes only the net composition. A structure didn't count if a molecule had come off, if two like added atoms had bonded, if one lay among the held atoms, or if it stood over 6 Å above the starting top. DFT calculated 20 of them and relaxed 19, with PET-MAD-S choosing the optimiser's steps. The lowest in this cell needn't be the real surface's form, nor one that it can reach.", "known_errors": "This surface's values haven't been checked against measurements. On elemental metals, r²SCAN+rVV10 overbound 14 measured adatoms by a mean 12% of their bonds (0.41 eV), and RPBE erred by 5%. Against nine measured enthalpies of reactions among main-group gases, the bare electronic energies were off by a mean 2% (0.16 eV) in r²SCAN+rVV10, 8% in RPBE, 5% in rev-vdW-DF2 and 2% in HSE06. Against four of tungsten's fluorides, which also lack spin–orbit coupling, r²SCAN+rVV10 overbound by a mean 7% (0.9 eV). Removal energies haven't been checked against measurements, and aren't etch rates. They can jump by several eV between coverages, with how well the hole heals. Of about 1,600 whose remaining atoms another calculation also reached, a fifth were over 10% lower with the rest in its lowest known form. RPBE's removal energies can be far below the others'. In one test each on Si, TiN and HfO₂, relaxing the slabs in RPBE at its own volume raised them by 1, 5 and 19% (up to 0.65 eV), which closed under a fifth of that difference. A second search, twice as hard and from another seed, ended over 0.05 eV a cell above or below the first in 3 of 78 plain overlayers, and in 33 of 76 rebuilt layers. Those 33 differed by a median 3% of the mean reaction energy (0.04 eV), and four by over 10%. On the same structures and one k-point, VASP differed from our DFT code by a mean 0.7% in both 173 reaction energies (0.01 eV) and 100 removal energies (0.03 eV).", "lowest_structure_in_r²SCAN+rVV10": "The added atoms lie on the surface, and break none of its back bonds.", "reaction_energies_eV (negative is downhill)": [{"reaction": "O(surface) + 2 HF(g) → 2 F(surface) + H₂O(g)", "mean_from_the_starting_surface": {"r²SCAN+rVV10": -1.86, "RPBE": -1.28, "rev-vdW-DF2": -1.61, "HSE06": -1.59}, "methods_on_its_sign": "they agree", "mean_from_2_to_3_in_the_cell": {"r²SCAN+rVV10": -1.59, "RPBE": -0.96, "rev-vdW-DF2": -1.35, "HSE06": -1.28}}, {"reaction": "O(surface) + F₂(g) → 2 F(surface) + 1/2 O₂(g)", "mean_from_the_starting_surface": {"r²SCAN+rVV10": -5.0, "RPBE": -4.32, "rev-vdW-DF2": -4.61, "HSE06": -4.79}, "methods_on_its_sign": "they agree"}], "taking_off_an_atom": {"about": "The energy to take one atom of the surface into the gas, alone or with ligands from within 5 Å. PET-MAD-S ranked up to 12 unlike atoms that have enough within that reach, mostly with only their own and the nearest others, and DFT relaxed what the easiest of those left behind. That had no further search, so each value is an upper bound on its reaction's energy in this cell. A lone atom was taken from a modified site. Bonds and moves are net changes, since a like atom can drop into the hole. Only these products were tried.", "from_this_surface": [{"leaves_as": "TiF₄(g)", "its_unpaired_electrons_in_r²SCAN+rVV10": 0, "energy_eV": {"r²SCAN+rVV10": 5.1, "RPBE": 1.96, "rev-vdW-DF2": 4.14, "HSE06": 3.93}, "methods_on_the_sign": "they agree", "bonds_cut": {"Ti–O": 5, "Ti–F": 4}, "net_bonds_gained_by_the_rest": {"Ti–O": -1}, "its_ligands": "It had 1 of its 4 ligands, and took 3 from other atoms.", "atoms_tried": 10, "largest_move_of_the_rest_Å": 0.41}]}, "the_modified_layer": {"about": "All in r²SCAN+rVV10, as means over each group. For the surface's own atoms, two numbers are the values before and after the modification. Bonds are judged by distance. A back bond joins two of the starting surface's atoms, other than H and terminal groups, and counts as broken once it's 25% longer or another atom has gone into it. ICOHP (more negative for a stronger covalent bond, and not a bond energy) and the bond order ICOBI come from our DFT code's own, still provisional projection, and compare only between bonds of the same elements. Bader's charges are left out where their basins are in doubt. Löwdin's depend on the projection, and show only trends.", "added_atoms": [{"atoms": "3 F, bonded to 2 Ti", "height_over_those_Å": 1.24, "Bader_charge_e": -0.71, "Löwdin_charge_e": -0.47, "F–Ti": {"length_Å": 1.982, "range_Å": [1.95, 2.02], "ICOHP_eV": -3.27, "ICOBI": 0.39}}, {"atoms": "3 F, bonded to 1 Ti", "height_over_those_Å": 1.75, "Bader_charge_e": -0.58, "Löwdin_charge_e": -0.36, "F–Ti": {"length_Å": 1.753, "ICOHP_eV": -6.47, "ICOBI": 0.97}}], "lowest_and_highest_added_atom_over_the_starting_top_Å": [-0.04, 0.75], "mean_distance_to_the_nearest_like_added_atom_Å": {"F": 3.45}, "the_surface's_atoms": [{"atoms": "7 Ti, bonded to 1 F of the added atoms", "rise_Å": 0.09, "Bader_charge_e": [2.33, 2.38], "change_of_Löwdin_charge_e": 0.05, "back_bonds_an_atom": {"before": 5.6, "kept": 5.0, "lost_in_the_exchange": 0.6}, "kept_back_bonds": {"to": "O", "length_Å": [1.968, 1.982], "ICOHP_eV": [-4.18, -4.04], "ICOBI": [0.623, 0.601]}}, {"atoms": "1 Ti, bonded to 2 F of the added atoms", "rise_Å": -0.36, "Bader_charge_e": [2.34, 2.4], "change_of_Löwdin_charge_e": 0.08, "back_bonds_an_atom": {"before": 6.0, "kept": 4.0, "lost_in_the_exchange": 2.0}, "kept_back_bonds": {"to": "O", "length_Å": [2.059, 1.915], "ICOHP_eV": [-3.21, -4.81], "ICOBI": [0.433, 0.736]}}], "broken_back_bonds_in_the_cell": 0}, "levels_eV": {"about": "The edges are the highest filled and lowest empty levels on the mesh, from the vacuum over the top face. The whole slab's are often states of its untreated back, so the upper half's take only levels with a third or more of their weight above about the starting slab's middle, and can jump by 1 eV or more as a level crosses that share. They are a thin slab's, which may be surface states, and aren't the bulk's ionisation energy or electron affinity.", "edges": {"r²SCAN+rVV10": {"before": {"whole_slab": [-7.53, -5.29], "upper_half": [-7.93, -5.29]}, "after": {"whole_slab": [-8.35, -6.12], "upper_half": [-8.57, -5.96]}}, "HSE06": {"before": {"whole_slab": [-8.27, -4.87], "upper_half": [-8.65, -4.87]}, "after": {"whole_slab": [-9.14, -5.76], "upper_half": [-9.37, -5.59]}}}, "rise_of_the_vacuum_level_over_the_held_atoms'_potential": {"r²SCAN+rVV10": 0.89, "RPBE": 0.89, "rev-vdW-DF2": 0.85, "HSE06": 0.94}}, "other_structures": {"others_that_r²SCAN+rVV10_relaxed_to_within_0.01_to_0.2_eV_a_cell": 5, "some_with_other_sites_or_bonds (which needn't be the next lowest)": [{"r²SCAN+rVV10_energy_above_this_one_eV_a_cell": 0.01, "added_atoms": "3 F bonded to 1 Ti; 3 F bonded to 2 Ti. Broken bonds of the surface's own: 1."}]}, "structure": {"about": "Relaxed in r²SCAN+rVV10, in Cartesian Å, and without its 84 deepest atoms.", "cell": [[10.972, 0.0, 0.0], [3.312, 10.46, 0.0], [0.0, 0.0, 30.0]], "added": ["F 9.56 6.95 12.83", "F 2.40 1.76 12.78", "F 3.31 10.43 12.78", "F 2.87 6.09 12.06", "F 9.07 2.58 12.04", "F 6.70 0.87 12.04"], "others": ["O 7.63 9.59 12.06", "O 5.21 7.84 12.04", "O 11.48 4.35 12.02", "Ti 9.53 6.97 11.07", "Ti 2.41 1.73 11.03", "Ti 3.31 10.44 11.02", "Ti 6.40 8.71 10.98", "O 5.25 5.34 10.94", "O 6.72 3.33 10.92", "O 7.59 7.06 10.91", "Ti 10.36 3.51 10.91", "O 10.01 8.86 10.91", "Ti 8.72 10.37 10.90", "O 9.06 5.04 10.90", "O 11.50 6.84 10.88", "O 4.37 1.62 10.88", "O 9.01 0.12 10.88", "O 2.89 3.66 10.88", "O 2.83 8.53 10.87", "Ti 4.15 7.02 10.85", "O 11.42 1.88 10.85", "O 5.26 10.32 10.84", "Ti 12.60 5.19 10.83", "Ti 7.87 1.72 10.66", "Ti 7.18 5.20 10.60", "Ti 11.92 8.70 10.57", "Ti 4.78 3.48 10.56", "O 7.65 9.58 9.54", "O 11.45 4.36 9.54", "O 5.24 7.80 9.53", "O 9.03 2.59 9.51", "O 2.87 6.07 9.51", "O 6.72 0.89 9.50", "O 2.42 1.76 8.85", "O 14.27 10.43 8.84", "O 9.54 6.97 8.83", "O 7.15 5.21 8.81", "O 4.80 3.50 8.80", "O 11.91 8.72 8.80"]}, "run_times": ["r²SCAN+rVV10 relaxation of the starting surface in our DFT code, with other functionals' single points (126 atoms): 2,396 s on 16 vCPUs (Intel Xeon).", "r²SCAN+rVV10 relaxations of a gas in our DFT code, with other functionals' single points, 5 runs (2 to 5 atoms): 143 to 1,851 s each on 8 vCPUs (AMD EPYC).", "relaxations with the treatment undone, on the learned potential PET-MAD-S (1.6): 119 s on 16 vCPUs (Intel Xeon).", "HSE06 single points in our DFT code, from r²SCAN+rVV10's states, 2 runs (124 to 126 atoms): 1,237 to 1,713 s each on 32 vCPUs (Intel Xeon).", "basin hopping on the learned potentials PET-MAD-XS and PET-MAD-S (1.6), 2 runs (129 atoms): 1,556 to 1,786 s each on 16 vCPUs (AMD EPYC).", "random changes to structures, with no calculation, 2 runs: 9 to 10 s each on 4 vCPUs (AMD EPYC, Intel Xeon).", "relaxations with a learned potential, and not DFT, 5 runs (129 atoms): 3 to 32 s each on one shared H100.", "r²SCAN+rVV10 relaxations of a coverage's candidates in our DFT code, with other functionals' single points (129 atoms): 4,859 s on 16 vCPUs (Intel Xeon 6975P-C).", "r²SCAN+rVV10 relaxations of the surfaces that products leave behind, in our DFT code, with other functionals' single points (124 atoms): 1,441 s on 16 vCPUs (Intel Xeon 6975P-C)."]}